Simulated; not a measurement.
{"series": "Core levels after adsorption of ZrCl4 on amorphous SiO₂", "what_changes": "how the surface is ended", "about": "These values are gathered from the members' own records, and the series may have further members that aren't given here. A pair of members is compared in the methods that have both. The methods disagree on it if two put it in opposite orders, each by more than any stated margin, and it's otherwise too close to tell if one is within that margin. Signs are counted likewise. A percentage is null where the mean size is within the margin. Agreement between methods doesn't show that they're right.", "quantities": [{"quantity": "Zr 3d5/2 binding energy from the clean face's vacuum level, in eV", "methods_and_checks": ["Plane-wave PAW DFT in VASP 6.6.1, as the difference of total energies with and without a core hole, corrected on a surface for the hole's periodic images. Each functional takes the same structure, which r²SCAN+rVV10 in our DFT code relaxed, mostly from a learned potential's proposal. Each element's binding energies are tied to one measured line, so the functionals' agreement on their size shows little, and it's their changes between members that test them. The runs have a frozen core, and on our test molecules r²SCAN's 2p shifts of Al, Si, P and S were on average 6 to 7% larger than all-electron PySCF's, by up to 0.6 eV, and some metals' were off by as large a share or more. A small shift whose initial- and final-state parts nearly cancel can be off by a larger one. A member with unlike atoms of an element gives the sort that its note names. Unless the quantity names an element, that atom can be of another element from one member to the next, as the one that binds comes first. Outside metals each face has its own zero, its vacuum level, so a change of binding energy between faces includes that of their potentials, and spectra wouldn't show it as it stands. Members can differ in their site and coverage, and their own records have the known errors."], "members": [{"member": "amorphous SiO₂ with 4.1 Si–CH₃ per nm²", "note": "3d5/2 of Zr in ZrCl4, bonded to 4 Cl, and to 2 O of the surface; its sort is unchecked against measurements", "r²SCAN": 187.39, "HSE06": 187.41, "PBEsol": 186.94}, {"member": "amorphous SiO₂ with 4.1 F per nm²", "note": "3d5/2 of Zr in ZrCl4, bonded to 4 Cl, and to F of the surface; its sort is unchecked against measurements", "r²SCAN": 188.7, "HSE06": 188.7, "PBEsol": 188.25}, {"member": "amorphous SiO₂ with 4.1 OH per nm²", "note": "3d5/2 of Zr in ZrCl4, bonded to 4 Cl, and to 2 O of the surface; its sort is unchecked against measurements", "r²SCAN": 188.18, "HSE06": 188.2, "PBEsol": 187.71}, {"member": "dried amorphous SiO₂, with strained, exposed Si and 1.4 free OH per nm²", "note": "3d5/2 of Zr in ZrCl4, bonded to 4 Cl, and to O of the surface; its sort is unchecked against measurements", "r²SCAN": 188.57, "HSE06": 188.59, "PBEsol": 188.12}], "agreement": {"margin": 0.1, "all methods": {"on_each_member's_sign": {"agree": 4, "disagree": 0}, "on_each_pair's_order": {"agree": 6, "disagree": 0}}, "HSE06 against r²SCAN": {"on_each_member's_sign": {"agree": 4, "disagree": 0}, "on_each_pair's_order": {"agree": 6, "disagree": 0}, "mean_difference": 0.015, "mean_absolute_difference_as_percent_of_the_mean_size": 0.0, "mean_absolute_difference_in_changes_between_members_as_percent_of_their_mean_size": 1.4}, "PBEsol against r²SCAN": {"on_each_member's_sign": {"agree": 4, "disagree": 0}, "on_each_pair's_order": {"agree": 6, "disagree": 0}, "mean_difference": -0.455, "mean_absolute_difference_as_percent_of_the_mean_size": 0.2, "mean_absolute_difference_in_changes_between_members_as_percent_of_their_mean_size": 1.4}}}, {"quantity": "shift from free ZrCl4's Zr bonded to 4 Cl, in eV", "methods_and_checks": ["Plane-wave PAW DFT in VASP 6.6.1, as the difference of total energies with and without a core hole, corrected on a surface for the hole's periodic images. Each functional takes the same structure, which r²SCAN+rVV10 in our DFT code relaxed, mostly from a learned potential's proposal. Each element's binding energies are tied to one measured line, so the functionals' agreement on their size shows little, and it's their changes between members that test them. The runs have a frozen core, and on our test molecules r²SCAN's 2p shifts of Al, Si, P and S were on average 6 to 7% larger than all-electron PySCF's, by up to 0.6 eV, and some metals' were off by as large a share or more. A small shift whose initial- and final-state parts nearly cancel can be off by a larger one. A member with unlike atoms of an element gives the sort that its note names. Unless the quantity names an element, that atom can be of another element from one member to the next, as the one that binds comes first. Outside metals each face has its own zero, its vacuum level, so a change of binding energy between faces includes that of their potentials, and spectra wouldn't show it as it stands. Members can differ in their site and coverage, and their own records have the known errors."], "members": [{"member": "amorphous SiO₂ with 4.1 Si–CH₃ per nm²", "note": "3d5/2 of Zr in ZrCl4, bonded to 4 Cl, and to 2 O of the surface; counted from free ZrCl4's Zr bonded to 4 Cl; its sort is unchecked against measurements", "r²SCAN": -1.96, "HSE06": -1.94, "PBEsol": -2.02}, {"member": "amorphous SiO₂ with 4.1 F per nm²", "note": "3d5/2 of Zr in ZrCl4, bonded to 4 Cl, and to F of the surface; counted from free ZrCl4's Zr bonded to 4 Cl; its sort is unchecked against measurements", "r²SCAN": -0.66, "HSE06": -0.65, "PBEsol": -0.71}, {"member": "amorphous SiO₂ with 4.1 OH per nm²", "note": "3d5/2 of Zr in ZrCl4, bonded to 4 Cl, and to 2 O of the surface; counted from free ZrCl4's Zr bonded to 4 Cl; its sort is unchecked against measurements", "r²SCAN": -1.17, "HSE06": -1.16, "PBEsol": -1.25}, {"member": "dried amorphous SiO₂, with strained, exposed Si and 1.4 free OH per nm²", "note": "3d5/2 of Zr in ZrCl4, bonded to 4 Cl, and to O of the surface; counted from free ZrCl4's Zr bonded to 4 Cl; its sort is unchecked against measurements", "r²SCAN": -0.78, "HSE06": -0.76, "PBEsol": -0.83}], "agreement": {"margin": 0.1, "all methods": {"on_each_member's_sign": {"agree": 4, "disagree": 0}, "on_each_pair's_order": {"agree": 6, "disagree": 0}}, "HSE06 against r²SCAN": {"on_each_member's_sign": {"agree": 4, "disagree": 0}, "on_each_pair's_order": {"agree": 6, "disagree": 0}, "mean_difference": 0.015, "mean_absolute_difference_as_percent_of_the_mean_size": 1.3, "mean_absolute_difference_in_changes_between_members_as_percent_of_their_mean_size": 0.9}, "PBEsol against r²SCAN": {"on_each_member's_sign": {"agree": 4, "disagree": 0}, "on_each_pair's_order": {"agree": 6, "disagree": 0}, "mean_difference": -0.06, "mean_absolute_difference_as_percent_of_the_mean_size": 5.3, "mean_absolute_difference_in_changes_between_members_as_percent_of_their_mean_size": 2.3}}}, {"quantity": "Cl 2p3/2 binding energy from the clean face's vacuum level, in eV", "methods_and_checks": ["Plane-wave PAW DFT in VASP 6.6.1, as the difference of total energies with and without a core hole, corrected on a surface for the hole's periodic images. Each functional takes the same structure, which r²SCAN+rVV10 in our DFT code relaxed, mostly from a learned potential's proposal. Each element's binding energies are tied to one measured line, so the functionals' agreement on their size shows little, and it's their changes between members that test them. The runs have a frozen core, and on our test molecules r²SCAN's 2p shifts of Al, Si, P and S were on average 6 to 7% larger than all-electron PySCF's, by up to 0.6 eV, and some metals' were off by as large a share or more. A small shift whose initial- and final-state parts nearly cancel can be off by a larger one. A member with unlike atoms of an element gives the sort that its note names. Unless the quantity names an element, that atom can be of another element from one member to the next, as the one that binds comes first. Outside metals each face has its own zero, its vacuum level, so a change of binding energy between faces includes that of their potentials, and spectra wouldn't show it as it stands. Members can differ in their site and coverage, and their own records have the known errors."], "members": [{"member": "amorphous SiO₂ with 4.1 Si–CH₃ per nm²", "note": "2p3/2 of Cl in ZrCl4, bonded to Zr; the mean of 2 at 203.19 and 2 at 203.66 in r²SCAN; its sort is unchecked against measurements", "r²SCAN": 203.42, "HSE06": 203.43, "PBEsol": 203.43}, {"member": "amorphous SiO₂ with 4.1 F per nm²", "note": "2p3/2 of Cl in ZrCl4, bonded to Zr; its sort is unchecked against measurements", "r²SCAN": 205.23, "HSE06": 205.24, "PBEsol": 205.21}, {"member": "amorphous SiO₂ with 4.1 OH per nm²", "note": "2p3/2 of Cl in ZrCl4, bonded to Zr; its sort is unchecked against measurements", "r²SCAN": 204.09, "HSE06": 204.1, "PBEsol": 204.09}, {"member": "dried amorphous SiO₂, with strained, exposed Si and 1.4 free OH per nm²", "note": "2p3/2 of Cl in ZrCl4, bonded to Zr; its sort is unchecked against measurements", "r²SCAN": 204.88, "HSE06": 204.9, "PBEsol": 204.87}], "agreement": {"margin": 0.1, "all methods": {"on_each_member's_sign": {"agree": 4, "disagree": 0}, "on_each_pair's_order": {"agree": 6, "disagree": 0}}, "HSE06 against r²SCAN": {"on_each_member's_sign": {"agree": 4, "disagree": 0}, "on_each_pair's_order": {"agree": 6, "disagree": 0}, "mean_difference": 0.0125, "mean_absolute_difference_as_percent_of_the_mean_size": 0.0, "mean_absolute_difference_in_changes_between_members_as_percent_of_their_mean_size": 0.5}, "PBEsol against r²SCAN": {"on_each_member's_sign": {"agree": 4, "disagree": 0}, "on_each_pair's_order": {"agree": 6, "disagree": 0}, "mean_difference": -0.005, "mean_absolute_difference_as_percent_of_the_mean_size": 0.0, "mean_absolute_difference_in_changes_between_members_as_percent_of_their_mean_size": 1.6}}}, {"quantity": "shift from free ZrCl4's Cl bonded to Zr, in eV", "methods_and_checks": ["Plane-wave PAW DFT in VASP 6.6.1, as the difference of total energies with and without a core hole, corrected on a surface for the hole's periodic images. Each functional takes the same structure, which r²SCAN+rVV10 in our DFT code relaxed, mostly from a learned potential's proposal. Each element's binding energies are tied to one measured line, so the functionals' agreement on their size shows little, and it's their changes between members that test them. The runs have a frozen core, and on our test molecules r²SCAN's 2p shifts of Al, Si, P and S were on average 6 to 7% larger than all-electron PySCF's, by up to 0.6 eV, and some metals' were off by as large a share or more. A small shift whose initial- and final-state parts nearly cancel can be off by a larger one. A member with unlike atoms of an element gives the sort that its note names. Unless the quantity names an element, that atom can be of another element from one member to the next, as the one that binds comes first. Outside metals each face has its own zero, its vacuum level, so a change of binding energy between faces includes that of their potentials, and spectra wouldn't show it as it stands. Members can differ in their site and coverage, and their own records have the known errors."], "members": [{"member": "amorphous SiO₂ with 4.1 Si–CH₃ per nm²", "note": "2p3/2 of Cl in ZrCl4, bonded to Zr; the mean of 2 at -2.81 and 2 at -2.34 in r²SCAN; counted from free ZrCl4's Cl bonded to Zr; its sort is unchecked against measurements", "r²SCAN": -2.58, "HSE06": -2.6, "PBEsol": -2.58}, {"member": "amorphous SiO₂ with 4.1 F per nm²", "note": "2p3/2 of Cl in ZrCl4, bonded to Zr; counted from free ZrCl4's Cl bonded to Zr; its sort is unchecked against measurements", "r²SCAN": -0.77, "HSE06": -0.78, "PBEsol": -0.8}, {"member": "amorphous SiO₂ with 4.1 OH per nm²", "note": "2p3/2 of Cl in ZrCl4, bonded to Zr; counted from free ZrCl4's Cl bonded to Zr; its sort is unchecked against measurements", "r²SCAN": -1.91, "HSE06": -1.93, "PBEsol": -1.92}, {"member": "dried amorphous SiO₂, with strained, exposed Si and 1.4 free OH per nm²", "note": "2p3/2 of Cl in ZrCl4, bonded to Zr; counted from free ZrCl4's Cl bonded to Zr; its sort is unchecked against measurements", "r²SCAN": -1.12, "HSE06": -1.13, "PBEsol": -1.14}], "agreement": {"margin": 0.1, "all methods": {"on_each_member's_sign": {"agree": 4, "disagree": 0}, "on_each_pair's_order": {"agree": 6, "disagree": 0}}, "HSE06 against r²SCAN": {"on_each_member's_sign": {"agree": 4, "disagree": 0}, "on_each_pair's_order": {"agree": 6, "disagree": 0}, "mean_difference": -0.015, "mean_absolute_difference_as_percent_of_the_mean_size": 0.9, "mean_absolute_difference_in_changes_between_members_as_percent_of_their_mean_size": 0.6}, "PBEsol against r²SCAN": {"on_each_member's_sign": {"agree": 4, "disagree": 0}, "on_each_pair's_order": {"agree": 6, "disagree": 0}, "mean_difference": -0.015, "mean_absolute_difference_as_percent_of_the_mean_size": 0.9, "mean_absolute_difference_in_changes_between_members_as_percent_of_their_mean_size": 1.6}}}, {"quantity": "shift from the substrate's own line, of a surface atom that the species has changed, in eV", "methods_and_checks": ["Plane-wave PAW DFT in VASP 6.6.1, as the difference of total energies with and without a core hole, corrected on a surface for the hole's periodic images. Each functional takes the same structure, which r²SCAN+rVV10 in our DFT code relaxed, mostly from a learned potential's proposal. Each element's binding energies are tied to one measured line, so the functionals' agreement on their size shows little, and it's their changes between members that test them. The runs have a frozen core, and on our test molecules r²SCAN's 2p shifts of Al, Si, P and S were on average 6 to 7% larger than all-electron PySCF's, by up to 0.6 eV, and some metals' were off by as large a share or more. A small shift whose initial- and final-state parts nearly cancel can be off by a larger one. A member with unlike atoms of an element gives the sort that its note names. Unless the quantity names an element, that atom can be of another element from one member to the next, as the one that binds comes first. Outside metals each face has its own zero, its vacuum level, so a change of binding energy between faces includes that of their potentials, and spectra wouldn't show it as it stands. Members can differ in their site and coverage, and their own records have the known errors."], "members": [{"member": "amorphous SiO₂ with 4.1 Si–CH₃ per nm²", "note": "1s of surface O bonded to 2 Si, and to Zr of the species; its sort is unchecked against measurements", "r²SCAN": 0.43, "HSE06": 0.49, "PBEsol": 0.42}, {"member": "amorphous SiO₂ with 4.1 OH per nm²", "note": "1s of surface O bonded to H and Si, and to Zr of the species; its sort is unchecked against measurements", "r²SCAN": 0.75, "HSE06": 0.81, "PBEsol": 0.67}, {"member": "dried amorphous SiO₂, with strained, exposed Si and 1.4 free OH per nm²", "note": "1s of surface O bonded to H and Si, and to Zr of the species; its sort is unchecked against measurements", "r²SCAN": 1.46, "HSE06": 1.48, "PBEsol": 1.37}], "agreement": {"margin": 0.1, "all methods": {"on_each_member's_sign": {"agree": 3, "disagree": 0}, "on_each_pair's_order": {"agree": 3, "disagree": 0}}, "HSE06 against r²SCAN": {"on_each_member's_sign": {"agree": 3, "disagree": 0}, "on_each_pair's_order": {"agree": 3, "disagree": 0}, "mean_difference": 0.0467, "mean_absolute_difference_as_percent_of_the_mean_size": 5.3, "mean_absolute_difference_in_changes_between_members_as_percent_of_their_mean_size": 3.9}, "PBEsol against r²SCAN": {"on_each_member's_sign": {"agree": 3, "disagree": 0}, "on_each_pair's_order": {"agree": 3, "disagree": 0}, "mean_difference": -0.06, "mean_absolute_difference_as_percent_of_the_mean_size": 6.8, "mean_absolute_difference_in_changes_between_members_as_percent_of_their_mean_size": 7.8}}}]}